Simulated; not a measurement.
{"formula": "RbCrVS3", "space_group": "P2_1/m", "property": "Bader charges", "method": {"name": "r²SCAN, with Bader's analysis of the density", "program": "our DFT code", "known_error": "In our tests on over 100 crystals, our DFT code's and VASP's mean charges of an element differed by 0.01 e in the median, and by about 0.3 e at most, in perchlorates, where our DFT code's match a calculation with all the electrons."}, "notes": ["A Bader charge is not an oxidation state: in a salt it's usually smaller, and in an alloy it also counts how the atoms share the space.", "Our own script averages the atoms' charges, and gives any maximum of the density on a bond between two like atoms of a non-metal or metalloid to those atoms.", "The remaining notes are on the crystal's structure and ground state.", "A non-collinear magnetic order, of which none was calculated, may be lower.", "r²SCAN can choose the wrong magnetic order, or give one to a crystal that really has none."], "caution": "The crystal's structure or ground state is in some doubt; see the notes after the results.", "values": {"mean_charges_e": {"Rb": 0.83, "Cr": 1.16, "V": 1.4, "S": -1.13}, "mean_basin_volumes_Å3": {"Rb": 26.4, "Cr": 11.1, "V": 10.4, "S": 26.9}}, "structure": {"cell": {"a": 8.368, "b": 3.566, "c": 9.468, "beta": 112.5}, "sites": [["Rb", "2e", 0.0018, 0.25, 0.2584], ["Cr", "2e", 0.5622, 0.25, 0.3971], ["V", "2e", 0.5002, 0.25, 0.8636], ["S", "2e", 0.2579, 0.25, 0.6273], ["S", "2e", 0.3219, 0.25, 0.0048], ["S", "2e", 0.6475, 0.25, 0.675]], "relaxed_in": "r²SCAN", "starting_structure": "a calculated one from the Alexandria database"}, "ground_state": {"method": "r²SCAN", "program": "our DFT code", "energy_above_hull_meV_per_atom": 41, "magnetic_order": "antiferromagnetic"}, "notes_on_the_results": {"notes": ["The remaining notes are on the crystal's structure and ground state.", "Against the structure on which the magnetic orders were first compared, the lowest one's relaxation strains the crystal by up to 2.1% and shifts atoms by up to 0.08 Å.", "Calculated moments can open a gap as narrow as this crystal's in one that is really a metal, as r²SCAN's do in TaSe₂, though a real gap may also be wider."]}, "run_times": {"this_property": ["Our DFT code, r²SCAN single point with Bader charges (24 atoms, 72 k-points, spin-polarised): 86 s on 16 vCPUs (Intel Xeon)."]}}